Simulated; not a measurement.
{"formula": "Ba2AsS3Br", "space_group": "Pnma", "property": "relaxed structure and formation energy", "method": {"name": "r²SCAN+rVV10", "program": "dft"}, "notes": ["A learned potential took the relaxation's first steps, and DFT finished it. No distortion of lower symmetry was looked for, except any that an order of spins or orbitals brings, so the crystal may be unstable against one.", "The hull is built from a list of measured and predicted phases of these elements, in the same method. Most of those were relaxed by a learned potential and then loosely by DFT, which in a few left the potential's cell as it was.", "A label such as Ba1 counts that element's sites, in the structure's order.", "Our list of phases has no other structure of this formula, so none was compared.", "The gap in r²SCAN+rVV10 is typically 20 to 30% too narrow, by our tests."], "values": {"formation_energy_eV_per_atom": -1.776, "energy_above_hull_meV_per_atom": 0, "cohesive_energy_eV_per_atom": 4.38, "band_gap_eV": 2.83, "gap_is_direct": false, "least_direct_gap_eV": 2.94, "density_g_per_cm3": 4.37, "volume_Å3_per_atom": 28.53, "magnetic_order": "none", "dimensions_of_bonding": 3, "is_polar": false, "nearest_neighbours_Å": {"As–S": 2.24, "Ba–S": 3.15, "Ba–Br": 3.26}, "neighbours": {"Ba1": "6 S at 3.15 to 3.42 Å and 3 Br (1 at 3.35 and 2 at 3.57 Å)", "Ba2": "6 S (2 at 3.18, 2 at 3.21 and 2 at 3.49 Å), 2 Br at 3.26 and 3.54 Å and 1 As at 3.45 Å [3 more As at 4.03 to 4.10 Å]", "As": "3 S at 2.24 Å and 1 Ba at 3.45 Å", "S1": "1 As at 2.24 Å and 4 Ba (1 at 3.15, 1 at 3.24 and 2 at 3.49 Å)", "S2": "1 As at 2.24 Å and 4 Ba at 3.18 to 3.42 Å", "Br": "5 Ba at 3.26 to 3.57 Å"}, "lowest_mixture_of_other_formulas": [{"formula": "Ba2As2S5", "space_group": "Pca2_1", "share_of_atoms": 0.643, "formation_energy_eV_per_atom": -1.307, "structure_is_from": "the Materials Project"}, {"formula": "BaBr2", "space_group": "Pnma", "share_of_atoms": 0.214, "formation_energy_eV_per_atom": -2.556, "structure_is_from": "the Materials Project"}, {"formula": "BaS", "space_group": "Fm-3m", "share_of_atoms": 0.143, "formation_energy_eV_per_atom": -2.448, "structure_is_from": "the Materials Project"}], "energy_above_that_mixture_meV_per_atom": -38}, "structure": {"cell": {"a": 12.082, "b": 6.841, "c": 9.664}, "sites": [["Ba", "4c", 0.129, 0.25, 0.1544], ["Ba", "4c", 0.1608, 0.25, 0.6902], ["As", "4c", 0.4067, 0.25, 0.9725], ["S", "4c", 0.394, 0.25, 0.2037], ["S", "8d", 0.2094, 0.5046, 0.4221], ["Br", "4c", 0.4458, 0.25, 0.6059]], "relaxed_in": "r²SCAN+rVV10", "before_relaxation": {"source": "a calculated one from the Open Quantum Materials Database", "space_group": "Pnma", "cell": {"a": 12.288, "b": 6.954, "c": 9.747}, "sites": [["Ba", "4c", 0.1286, 0.25, 0.1573], ["Ba", "4c", 0.1612, 0.25, 0.69], ["As", "4c", 0.4059, 0.25, 0.9722], ["S", "4c", 0.3927, 0.25, 0.2031], ["S", "8d", 0.21, 0.5063, 0.4223], ["Br", "4c", 0.4477, 0.25, 0.6073]]}}, "notes_on_the_results": {"notes": ["Through its 6 S and 3 Br, Ba1 shares faces with 3 Ba and 1 As, edges with 5 Ba, and corners with 9 Ba and 3 As. Through its 6 S and 2 Br, Ba2 shares faces with 3 Ba, edges with 3 Ba and 3 As, and corners with 9 Ba. Through its 3 S, As shares a face with 1 Ba, edges with 3 Ba, and corners with 3 Ba.", "The formation energy is relative to bcc Ba, grey As, orthorhombic S₈ and solid Br₂.", "The relaxed crystal is itself among the listed phases, one from OQMD.", "No moments survive from a start with parallel spins.", "The band gap is indirect, from Γ to the zone-boundary point k = (0.5, 0, 0.5). The least direct gap lies at a point near k = (0, 0, 0.18). Here k is in the reciprocal axes of the conventional cell."], "on_the_method": {"known_error": "On compounds with a large volume per atom in our tests, it missed measured formation enthalpies by 0.06 eV per atom and volumes by 1.7% on average. Its competing phases and elements may have used any of our builds. Put on one zero, their energies agreed within 0.13 meV per atom in nine of ten, but about one magnetic run in fifty ended in another state."}}, "run_times": {"relaxation_and_ground_state": ["The learned potential PET-MAD, first guess at the structure, which DFT may not use (28 atoms): 13 s on 4 vCPUs (AMD EPYC).", "r²SCAN+rVV10 single point, 2 runs (28 atoms): 7 s (48 k-points) and 18 s (12 k-points, spin-polarised) on 16 vCPUs.", "r²SCAN+rVV10 relaxation (28 atoms, 12 k-points, 6 steps): 8 s on 16 vCPUs (AMD EPYC).", "r²SCAN+rVV10 single point with band energies, 2 runs (28 atoms, 12 k-points): 9 s (bands at 24 k-points) and 53 s (bands at 45 k-points) on 16 vCPUs.", "Together these used 26 vCPU-minutes."]}}